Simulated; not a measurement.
{"formula": "Ba3B6O11F2", "space_group": "P2_1", "property": "large polarons", "method": {"name": "r²SCAN, by Fröhlich's model and Feynman's solution of it, from the band masses, the Born charges and the vibrations at Γ", "program": "dft", "known_error": "In our tests on six simple semiconductors and halides, the electrons' coupling lay within 20% of the value that follows from measurements in five (listed by Devreese, arXiv:cond-mat/0004497) and was half of it in CuCl (whose measured phonon we took from memory), and holes, edges of d or f bands and compounds of Pb, Bi or Po weren't tested."}, "notes": ["Masses are in electron masses, at the polar phonons' energy from each band edge, and α is the Fröhlich coupling. The model leaves out short-range forces, which can trap a carrier whatever its α.", "The remaining notes are on the crystal's structure and ground state.", "The gap in r²SCAN is typically 20 to 30% too narrow, by our tests."], "caution": "Some of these results are doubtful; see the notes after them.", "values": {"electron_frohlich_coupling": 3.6, "electron_polaron_binding_meV": 203, "electron_polaron_mass_m_e": 1.5, "hole_frohlich_coupling": 17.9, "hole_polaron_binding_meV": null, "hole_polaron_mass_m_e": null, "mean_longitudinal_polar_phonon_meV": 53}, "structure": {"cell": {"a": 6.571, "b": 8.521, "c": 9.696, "beta": 101.27}, "sites": [["Ba", "2a", 0.0054, 0, 0.2398], ["Ba", "2a", 0.4363, 0.1537, 0.9649], ["Ba", "2a", 0.4383, 0.6465, 0.4578], ["B", "2a", 0.0052, 0.3202, 0.4524], ["B", "2a", 0.0791, 0.6274, 0.1358], ["B", "2a", 0.0821, 0.8528, 0.9338], ["B", "2a", 0.0916, 0.0959, 0.6349], ["B", "2a", 0.289, 0.3818, 0.2026], ["B", "2a", 0.3091, 0.8596, 0.7335], ["O", "2a", 0.0067, 0.6761, 0.2648], ["O", "2a", 0.0538, 0.4765, 0.4483], ["O", "2a", 0.0578, 0.022, 0.9584], ["O", "2a", 0.1164, 0.2917, 0.1582], ["O", "2a", 0.1214, 0.773, 0.0692], ["O", "2a", 0.1415, 0.2207, 0.535], ["O", "2a", 0.1765, 0.7612, 0.6237], ["O", "2a", 0.2618, 0.8214, 0.8687], ["O", "2a", 0.2841, 0.5414, 0.1864], ["O", "2a", 0.2876, 0.0241, 0.6958], ["O", "2a", 0.4704, 0.307, 0.2637], ["F", "2a", 0.3583, 0.4359, 0.8874], ["F", "2a", 0.3675, 0.933, 0.3863]], "relaxed_in": "r²SCAN", "starting_structure": "a measured one from the Crystallography Open Database"}, "ground_state": {"method": "r²SCAN", "program": "dft", "energy_above_hull_meV_per_atom": 0, "magnetic_order": "none"}, "notes_on_the_results": {"notes": ["ε∞ is 2.75 and ε₀ is 8.65, and 1/ε∞ − 1/ε₀, as a mean over directions, is 0.247. The longitudinal polar modes that screen most lie between 18 and 166 meV. One mean stands for them only roughly.", "Electrons, at Γ: the conductivity mass is 0.68, and α uses ⟨√m⟩² = 0.68. Summed over the polar modes, α is 3.60, and with a mean phonon of 53 meV the length √(ħ/2mω) is 10.2 Å. The polaron is bound by 203 meV, and its mass is 1.5.", "Holes, at Γ: the conductivity mass is 13, and α uses ⟨√m⟩² = 16. Summed over the polar modes, α is 17.87, and with a mean phonon of 53 meV the length √(ħ/2mω) is 2.1 Å. The polaron is bound by 1940 meV, and its mass is 38000. With the band's anisotropy, the coupling is taken to add to the polaron's mass as α = 20.24 would in a round band. By direction and band, the masses run from about 8.5 to 54 or more, so one mass stands for them only roughly. The polaron's binding and mass count as no value, since so strongly coupled a carrier may well trap itself and hop, which a large polaron's model doesn't describe."]}, "run_times": {"this_property": ["r²SCAN DFPT Γ-point phonons, permittivity and Born charges with their ground state (44 atoms, 24 k-points, further k-points of its own for the field's response): 5.0 min on 16 vCPUs (AMD EPYC).", "r²SCAN single point with band energies (44 atoms, 24 k-points, bands at 105 k-points): 2.6 min on 16 vCPUs (Intel Xeon).", "Together these used 2.0 vCPU-hours."]}}